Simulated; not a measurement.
{"formula": "Ge3SiO8", "space_group": "P3_221", "property": "Raman spectrum", "method": {"name": "harmonic modes at Γ, from force constants, Born charges and Raman tensors by perturbation theory in r²SCAN, with Placzek's formula for a powder's areas at 532 nm and 300 K, off resonance", "program": "The DFT code, with our own scripts for the modes, their symmetries and their areas", "known_error": "In our tests on 40 insulators, half of 110 measured Raman lines were met within 1.4%, and nine in ten within 7%; the line of largest area was the one that is measured strongest in 8 of 10 crystals (whose spectra we took from memory), and no efficiency was set against a measured one."}, "notes": ["Strongest means of largest area. Widths aren't calculated, and a narrow line may stand taller.", "Only a few kinds of bond are examined in naming a mode's motion, so it may also stretch others.", "The remaining notes are on the crystal's structure and ground state.", "The gap in r²SCAN is typically 20 to 30% too narrow, by our tests."], "values": {"lines_allowed_by_symmetry": 52, "strongest_line_cm-1": 443, "strongest_line_percent_of_area": 63, "strongest_line_efficiency_1e-9_per_cm_per_sr": 190, "total_efficiency_1e-9_per_cm_per_sr": 300, "lines": [{"frequency_cm-1": 64, "symmetry": "E", "area_percent_of_strongest": "<1", "kinetic_energy_and_motion": "Ge 52%, O 43%"}, {"frequency_cm-1": 98, "symmetry": "A1", "area_percent_of_strongest": "<1", "kinetic_energy_and_motion": "Ge 66%, O 34%"}, {"frequency_cm-1": 102, "symmetry": "E", "area_percent_of_strongest": "<1", "kinetic_energy_and_motion": "Ge 47%, O 44%"}, {"frequency_cm-1": 114, "symmetry": "E", "area_percent_of_strongest": "<1", "kinetic_energy_and_motion": "O 76%, Ge 21%"}, {"frequency_cm-1": 120, "symmetry": "E", "area_percent_of_strongest": 8, "kinetic_energy_and_motion": "O 82%, Ge 16%"}, {"frequency_cm-1": 126, "symmetry": "E", "area_percent_of_strongest": 3, "kinetic_energy_and_motion": "O 63%, Ge 34%"}, {"frequency_cm-1": 130, "symmetry": "E", "area_percent_of_strongest": 2, "kinetic_energy_and_motion": "O 62%, Ge 35%"}, {"frequency_cm-1": 144, "symmetry": "A1", "area_percent_of_strongest": 1, "kinetic_energy_and_motion": "O 51%, Ge 42%"}, {"frequency_cm-1": 158, "symmetry": "E", "area_percent_of_strongest": "<1", "kinetic_energy_and_motion": "Ge 70%, O 29%"}, {"frequency_cm-1": 175, "symmetry": "A1", "area_percent_of_strongest": "<1", "kinetic_energy_and_motion": "Ge 54%, O 46%"}, {"frequency_cm-1": 183, "symmetry": "E", "area_percent_of_strongest": "<1", "kinetic_energy_and_motion": "O 55%, Ge 36%"}, {"frequency_cm-1": 192, "symmetry": "A1", "area_percent_of_strongest": 16, "kinetic_energy_and_motion": "Ge 47%, O 32%, Si 21%"}, {"frequency_cm-1": 220, "symmetry": "E", "area_percent_of_strongest": "<1", "kinetic_energy_and_motion": "O 73%, Ge 17%"}, {"frequency_cm-1": 228, "symmetry": "E", "area_percent_of_strongest": "<1", "kinetic_energy_and_motion": "O 58%, Ge 41%"}, {"frequency_cm-1": 233, "symmetry": "E", "area_percent_of_strongest": "<1", "kinetic_energy_and_motion": "O 72%, Ge 28%"}, {"frequency_cm-1": 233, "symmetry": "A1", "area_percent_of_strongest": "<1", "kinetic_energy_and_motion": "O 82%, Ge 17%"}, {"frequency_cm-1": 258, "symmetry": "E", "area_percent_of_strongest": "<1", "kinetic_energy_and_motion": "Ge 57%, O 41%"}, {"frequency_cm-1": 264, "symmetry": "A1", "area_percent_of_strongest": 3, "kinetic_energy_and_motion": "O 85%"}, {"frequency_cm-1": 273, "symmetry": "A1", "area_percent_of_strongest": 3, "kinetic_energy_and_motion": "O 73%, Ge 27%"}, {"frequency_cm-1": 276, "symmetry": "E", "area_percent_of_strongest": "<1", "kinetic_energy_and_motion": "O 61%, Ge 36%"}, {"frequency_cm-1": 291, "symmetry": "E", "area_percent_of_strongest": "<1", "kinetic_energy_and_motion": "O 66%, Ge 30%"}, {"frequency_cm-1": 302, "symmetry": "E", "area_percent_of_strongest": "<1", "kinetic_energy_and_motion": "O 69%, Ge 28%"}, {"frequency_cm-1": 317, "symmetry": "E", "area_percent_of_strongest": "<1", "kinetic_energy_and_motion": "O 81%, Ge 18%"}, {"frequency_cm-1": 329, "symmetry": "A1", "area_percent_of_strongest": 1, "kinetic_energy_and_motion": "O 64%, Ge 36%"}, {"frequency_cm-1": 370, "symmetry": "E", "area_percent_of_strongest": "<1", "kinetic_energy_and_motion": "O 71%, Ge 15%"}, {"frequency_cm-1": 376, "symmetry": "A1", "area_percent_of_strongest": 1, "kinetic_energy_and_motion": "O 88%"}, {"frequency_cm-1": 381, "symmetry": "E", "area_percent_of_strongest": "<1", "kinetic_energy_and_motion": "O 81%"}, {"frequency_cm-1": 403, "symmetry": "E", "area_percent_of_strongest": "<1", "kinetic_energy_and_motion": "O 71%, Si 18%"}, {"frequency_cm-1": 443, "symmetry": "A1", "area_percent_of_strongest": 100, "kinetic_energy_and_motion": "O 98%"}, {"frequency_cm-1": 467, "symmetry": "E", "area_percent_of_strongest": "<1", "kinetic_energy_and_motion": "O 85%"}, {"frequency_cm-1": 513, "symmetry": "A1", "area_percent_of_strongest": "<1", "kinetic_energy_and_motion": "O 76%, Ge 23%"}, {"frequency_cm-1": 520, "symmetry": "E", "area_percent_of_strongest": 2, "kinetic_energy_and_motion": "O 66%, Ge 32%"}, {"frequency_cm-1": 525, "symmetry": "E", "area_percent_of_strongest": 3, "kinetic_energy_and_motion": "O 66%, Ge 31%"}, {"frequency_cm-1": 558, "symmetry": "A1", "area_percent_of_strongest": "<1", "kinetic_energy_and_motion": "O 67%, Ge 31%"}, {"frequency_cm-1": 560, "symmetry": "E", "area_percent_of_strongest": 1, "kinetic_energy_and_motion": "O 64%, Ge 34%"}, {"frequency_cm-1": 573, "symmetry": "E", "area_percent_of_strongest": "<1", "kinetic_energy_and_motion": "O 60%, Ge 38%"}, {"frequency_cm-1": 632, "symmetry": "E", "area_percent_of_strongest": "<1", "kinetic_energy_and_motion": "O 47%, Si 34%, Ge 19%"}, {"frequency_cm-1": 655, "symmetry": "E", "area_percent_of_strongest": 1, "kinetic_energy_and_motion": "O 48%, Si 36%, Ge 16%"}, {"frequency_cm-1": 671, "symmetry": "E", "area_percent_of_strongest": 2, "kinetic_energy_and_motion": "O 50%, Si 34%, Ge 16%"}, {"frequency_cm-1": 679, "symmetry": "A1", "area_percent_of_strongest": "<1", "kinetic_energy_and_motion": "O 54%, Si 35%"}, {"frequency_cm-1": 852, "symmetry": "E", "area_percent_of_strongest": "<1", "kinetic_energy_and_motion": "O 89%; stretches Ge–O"}, {"frequency_cm-1": 867, "symmetry": "A1", "area_percent_of_strongest": "<1", "kinetic_energy_and_motion": "O 89%; stretches Ge–O"}, {"frequency_cm-1": 884, "symmetry": "E", "area_percent_of_strongest": "<1", "kinetic_energy_and_motion": "O 88%; stretches Ge–O"}, {"frequency_cm-1": 914, "symmetry": "A1", "area_percent_of_strongest": "<1", "kinetic_energy_and_motion": "O 90%; stretches Ge–O"}, {"frequency_cm-1": 918, "symmetry": "E", "area_percent_of_strongest": "<1", "kinetic_energy_and_motion": "O 90%; stretches Ge–O"}, {"frequency_cm-1": 922, "symmetry": "E", "area_percent_of_strongest": "<1", "kinetic_energy_and_motion": "O 89%; stretches Ge–O"}, {"frequency_cm-1": 1010, "symmetry": "E", "area_percent_of_strongest": "<1", "kinetic_energy_and_motion": "O 79%, Si 19%; stretches Si–O and Ge–O"}, {"frequency_cm-1": 1020, "symmetry": "E", "area_percent_of_strongest": "<1", "kinetic_energy_and_motion": "O 95%; stretches Ge–O and Si–O"}, {"frequency_cm-1": 1024, "symmetry": "E", "area_percent_of_strongest": "<1", "kinetic_energy_and_motion": "O 79%, Si 20%; stretches Si–O and Ge–O"}, {"frequency_cm-1": 1029, "symmetry": "A1", "area_percent_of_strongest": 1, "kinetic_energy_and_motion": "O 94%; stretches Ge–O and Si–O"}, {"frequency_cm-1": 1045, "symmetry": "A1", "area_percent_of_strongest": "<1", "kinetic_energy_and_motion": "O 79%, Si 19%; stretches Si–O and Ge–O"}, {"frequency_cm-1": 1061, "symmetry": "E", "area_percent_of_strongest": "<1", "kinetic_energy_and_motion": "O 74%, Si 24%; stretches Si–O and Ge–O"}], "optical_modes_by_where_symmetry_allows_them": {"Raman": "17A1", "infrared": "18A2", "Raman and infrared": "35E"}, "mean_electronic_permittivity": 2.79}, "structure": {"cell": {"a": 9.944, "c": 5.6}, "sites": [["Ge", "3a", 0.2703, 0, "2/3"], ["Ge", "6c", 0.2274, 0.73, 0.0142], ["Si", "3a", 0.7774, 0, "2/3"], ["O", "6c", 0.0523, 0.7101, 0.109], ["O", "6c", 0.0579, 0.1987, 0.0944], ["O", "6c", 0.1476, 0.4494, 0.4339], ["O", "6c", 0.1943, 0.5485, 0.9233]], "relaxed_in": "r²SCAN", "starting_structure": "an ordered model of a disordered alloy, made by putting other elements into a structure from the Materials Project or the Crystallography Open Database and relaxing it with the learned potential PET-OMat"}, "ground_state": {"method": "r²SCAN", "program": "dft", "energy_above_hull_meV_per_atom": 51, "magnetic_order": "none"}, "notes_on_the_results": {"notes": ["In the vibration at 443 cm⁻¹, with the largest move of an atom taken as 0.1 Å, the first-order changes of length include +0.03 Å for Si–O (1.62 to 1.63 Å long) and +0.03 to +0.05 Å for Ge–O (1.73 to 1.75 Å long).", "Polar modes are given at their transverse frequencies, with only the Raman area that is scattered within about 15 cm⁻¹ of those. Their longitudinal and oblique waves scatter at other frequencies, up to 1090 cm⁻¹, and are left out of the lines, the total and the shares.", "A separate calculation of its harmonic spectrum, by frozen waves, found no imaginary mode at its own wavevectors."]}, "run_times": {"this_property": ["r²SCAN DFPT Γ-point phonons, permittivity and Born charges with their ground state (36 atoms, 36 k-points, further k-points of its own for the field's response): 3.3 min on 16 vCPUs (AMD EPYC).", "r²SCAN DFPT Raman tensors and χ⁽²⁾ with their ground state (36 atoms, 12 k-points, 36-point k-mesh for the density and further k-points of its own for the field's response): 2.8 min on 16 vCPUs (AMD EPYC).", "Together these used 98 vCPU-minutes."]}}